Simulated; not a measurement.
{"formula": "InHfTe2", "space_group": "R3m", "property": "electric field gradients and quadrupole couplings", "method": {"name": "r²SCAN+rVV10", "program": "dft", "known_error": "In our tests on 74 crystals, 83 quadrupole couplings of various elements lay typically 10% from the measured ones, and within 25% four times in five, though small ones can be far off."}, "notes": ["The gradients are for atoms at rest. Vzz is the tensor's principal value of largest size. A coupling is the size of eQVzz/h, for the isotope's tabulated quadrupole moment Q (Stone, IAEA, INDC(NDS)-0833, 2021). A site's number counts its element's sites in the structure's order.", "Spin–orbit coupling is left out, which can move the gradients at and beside In, Hf and Te. In our tests it moved some heavy elements' by next to nothing, and Bi's in Bi₂Se₃ by over half."], "caution": "Some of these results are doubtful; see the notes after them.", "structure": {"cell": {"a": 3.913, "c": 26.401}, "sites": [["In", "3a", 0, 0, 0], ["Hf", "3a", 0, 0, 0.1629], ["Te", "3a", 0, 0, 0.5637], ["Te", "3a", 0, 0, 0.7614]], "relaxed_in": "r²SCAN+rVV10", "starting_structure": "a calculated one from the Alexandria database"}, "values": {"sites": {"In": {"Vzz_1e21_V_per_m2": 4.35, "asymmetry": 0.0, "Vzz_axis": "along c", "isotope": "115In", "quadrupole_coupling_size_MHz": 81.1, "highest_NQR_line_MHz": 13.5}, "Hf": {"Vzz_1e21_V_per_m2": -9.62, "asymmetry": 0.0, "isotope": "177Hf", "quadrupole_coupling_size_MHz": 784, "highest_NQR_line_MHz": 168}, "Te1": {"Vzz_1e21_V_per_m2": 7.16, "asymmetry": 0.0}, "Te2": {"Vzz_1e21_V_per_m2": 9.48, "asymmetry": 0.0}}}, "ground_state": {"method": "r²SCAN+rVV10", "program": "dft", "energy_above_hull_meV_per_atom": 109, "magnetic_order": "none"}, "notes_on_the_results": {"notes": ["By Löwdin's projections, In's p orbital along the axis of Vzz holds 0.38 electrons, and the two across it 0.44 each on average. These counts move charge from anions to cations, so they compare only between sites with like neighbours, and to about 0.03 electron. In our tests an imbalance of under 0.2 electron followed the gradient poorly.", "At Hf, Te1 and Te2, a coarser mesh of k-points may change the gradient by up to a quarter, or by 0.04 × 10²¹ V/m² where it is small."]}, "run_times": {"this_property": ["r²SCAN+rVV10 single point with electric field gradients, 2 runs (4 atoms): 23 s (4,096 k-points) and 57 s (10,800 k-points) on 16 vCPUs (Intel Xeon).", "r²SCAN+rVV10 single point (4 atoms, 2,646 k-points): 31 s on 16 vCPUs (Intel Xeon).", "Together these used 30 vCPU-minutes."]}}